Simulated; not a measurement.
{"formula": "Ag4Zn5", "space_group": "I4/mmm", "property": "plasma frequency and Fermi velocity", "method": {"name": "r²SCAN", "program": "The DFT code and BoltzTraP2 26.3.1", "known_error": "In our tests on 28 metals, its plasma frequencies missed the measured ones by 13% in the median and were mostly too high, most of all in the magnets Fe and FeSn, at 1.7 and 2.6 times the measured."}, "notes": ["BoltzTraP2 interpolated the bands from 7017 irreducible k-points. The sums over the Fermi surface are at 300 K, without spin–orbit coupling. The plasma frequency is Drude's, unscreened. All electrons are taken to have one mean free path λ, which isn't calculated. Correlations that make electrons heavier are left out."], "structure": {"cell": {"a": 8.286, "c": 4.043}, "sites": [["Ag", "8i", 0.3218, 0, 0], ["Zn", "2a", 0, 0, 0], ["Zn", "8h", 0.3362, 0.3362, 0]], "relaxed_in": "r²SCAN", "starting_structure": "a calculated one from the Alexandria database"}, "values": {"plasma_frequency_eV": 8.9, "rms_fermi_velocity_1e5_m_per_s": 13.9, "resistivity_times_mean_free_path_1e-16_ohm_m2": 8.8, "lowest_plasma_frequency_eV": 8.89, "highest_plasma_frequency_eV": 8.91, "resistivity_times_mean_free_path_along_best_axis_1e-16_ohm_m2": 8.78, "resistivity_times_mean_free_path_along_worst_axis_1e-16_ohm_m2": 8.83}, "ground_state": {"method": "r²SCAN", "program": "dft", "energy_above_hull_meV_per_atom": 26, "magnetic_order": "none"}, "notes_on_the_results": {"notes": ["The plasma frequency is 8.89 eV in the ab plane and 8.91 along c, with a root mean square of 8.90. On their own k-mesh, these sums have 0.24 states per eV and atom at the Fermi level.", "The resistivity times λ is 8.78 × 10⁻¹⁶ Ω m² in the ab plane and 8.83 along c, with a harmonic mean of 8.80."]}, "run_times": {"this_property": ["r²SCAN single point with band energies, 2 runs (9 atoms, 320 k-points): 16 s (bands at 78 k-points) and 24 s (bands at 150 k-points) on 4 vCPUs (AMD EPYC).", "r²SCAN single point with band energies, 20 runs (9 atoms, 320 k-points): from 11 s (bands at 320 k-points) to 23 s (bands at 779 k-points) on 16 vCPUs (AMD EPYC), summing to 5.6 min.", "BoltzTraP2, band interpolation and Boltzmann transport, 5 runs (9 atoms, 5 bands): from 15 s (78 irreducible k-points) to 57 s (2,418 irreducible k-points) on 4 vCPUs (AMD EPYC), summing to 2.1 min.", "BoltzTraP2, band interpolation and Boltzmann transport (9 atoms, 5 bands, 7,017 irreducible k-points): 4.6 min on 32 vCPUs (AMD EPYC).", "Together these used 4.1 vCPU-hours."]}}